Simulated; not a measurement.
{"formula": "TlZnBe3F9", "space_group": "P-6c2", "property": "electric field gradients and quadrupole couplings", "method": {"name": "r²SCAN", "program": "dft", "known_error": "In our tests on 74 crystals, 83 quadrupole couplings of various elements lay typically 10% from the measured ones, and within 25% four times in five, though small ones can be far off."}, "notes": ["The gradients are for atoms at rest. Vzz is the tensor's principal value of largest size. A coupling is the size of eQVzz/h, for the isotope's tabulated quadrupole moment Q (Stone, IAEA, INDC(NDS)-0833, 2021). A site's number counts its element's sites in the structure's order.", "Spin–orbit coupling is left out, which can move the gradients at and beside Tl. In our tests it moved some heavy elements' by next to nothing, and Bi's in Bi₂Se₃ by over half.", "We haven't compared a gradient at Tl with measurement, so the known error doesn't cover it.", "The remaining notes are on the crystal's structure and ground state.", "Without spin–orbit coupling, the gap in r²SCAN of a halide of Tl or Pb is typically about 10% too narrow.", "With spin–orbit coupling a gap in r²SCAN is usually too narrow, so it needn't be nearer the real one than the gap without."], "structure": {"cell": {"a": 6.674, "c": 9.661}, "sites": [["Tl", "2a", 0, 0, 0], ["Zn", "2c", "1/3", "2/3", 0], ["Be", "6k", 0.4549, 0.057, 0.25], ["F", "6k", 0.4259, 0.2782, 0.25], ["F", "12l", 0.0818, 0.4203, 0.119]], "relaxed_in": "r²SCAN", "starting_structure": "a guess, made by putting other elements into another crystal's structure, and relaxing or resizing it with learned potentials"}, "values": {"sites": {"Tl": {"Vzz_1e21_V_per_m2": 7.14, "asymmetry": 0.0}, "Zn": {"Vzz_1e21_V_per_m2": -0.22, "asymmetry": 0.0, "Vzz_axis": "along c", "isotope": "67Zn", "quadrupole_coupling_size_MHz": 0.639, "highest_NQR_line_MHz": 0.192}, "Be": {"Vzz_1e21_V_per_m2": 0.21, "asymmetry": 0.62, "isotope": "9Be", "quadrupole_coupling_size_MHz": 0.267, "highest_NQR_line_MHz": 0.142}, "F1": {"Vzz_1e21_V_per_m2": 8.83, "asymmetry": 0.36}, "F2": {"Vzz_1e21_V_per_m2": 8.36, "asymmetry": 0.49}}}, "ground_state": {"method": "r²SCAN", "program": "dft", "energy_above_hull_meV_per_atom": 0, "magnetic_order": "none"}, "run_times": {"this_property": ["r²SCAN single point with electric field gradients (28 atoms, 144 k-points): 25 s on 4 vCPUs (Intel Xeon)."]}}